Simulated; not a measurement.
{"formula": "InAlSb2", "space_group": "P-4m2", "property": "point defect", "of": {"defect": "interstitial H"}, "method": {"name": "HSE06 supercell at one k-point, with the atoms held where r²SCAN+rVV10 left them after a search in PBEsol, and corrected for its size", "program": "VASP 6.6.1, with our DFT code for the band gap and the permittivities, and pydefect 0.10.1 for the correction", "known_error": "Hydrogen's levels were 0.09 eV from measured ones on average in eight semiconductors."}, "notes": ["Charges from +1 to −1 were calculated, in a supercell of 48 atoms whose images lie 11.8 Å apart. There, at one mean-value k-point, away from Γ, VASP relaxed eleven defect structures with PBEsol, and then, with r²SCAN+rVV10, the best at each charge that the defect held. A relaxation stops, often at its first step in the second functional, once it is predicted to gain under 4 meV more in the first or 8 meV in the second, and that gain is counted. One that runs out of steps may have up to 50 meV left. The size correction (after Kumagai and Oba) uses a static permittivity of 13.5 to 13.8 by axis.", "Only its likeliest places were calculated, so a lower one may have been missed. Only the nearest neighbours are listed, so longer bonds may be left out.", "The remaining notes are on the crystal's structure and ground state.", "Without spin–orbit coupling, a narrow gap in r²SCAN+rVV10 of a compound of Sb, Te, Hg or Tl can be too wide as well as too narrow.", "With spin–orbit coupling a gap in r²SCAN+rVV10 is usually too narrow, so it needn't be nearer the real one than the gap without."], "values": {"host_band_gap_eV": 1.26, "stable_charges": [1, -1], "transition_levels": [{"charges": "+1/-1", "above_valence_band_eV": 0.58, "below_conduction_band_eV": 0.68}]}, "structure": {"cell": {"a": 4.476, "c": 6.34}, "sites": [["In", "1a", 0, 0, 0], ["Al", "1c", 0.5, 0.5, 0.5], ["Sb", "2g", 0, 0.5, 0.2669]], "relaxed_in": "r²SCAN+rVV10", "starting_structure": "a calculated one from the Materials Project"}, "ground_state": {"method": "r²SCAN+rVV10", "program": "our DFT code", "energy_above_hull_meV_per_atom": 8, "magnetic_order": "none"}, "notes_on_the_results": {"notes": ["VASP then ran HSE06 on three of the defect's structures and on the perfect cell, with the atoms held. Those are the states that were stable in r²SCAN or might become so, and the hybrid hasn't tested any other charge. The valence-band top is the perfect cell's highest level, moved by r²SCAN's step from its k-point to the true top, and the gap of 1.3 eV is HSE06's by our DFT code. These values leave out spin–orbit coupling, which narrows the ground state's gap by 0.22 eV.", "As the Fermi level rises through the gap, the defect's charge goes from +1 to −1. (+1/−1) lies 0.58 eV above the valence-band top and 0.68 eV below the conduction-band bottom. It takes more than one electron at once (negative U), and there the charge 0 lies 0.56 eV higher by a hydrogen-like estimate.", "Counting from the valence-band top, the study from r²SCAN+rVV10's energies, in the same gap, has (+1/−1) at 0.42 eV.", "At a charge of +1, it has 1 Sb at 1.74 Å and 1 In at 2.05 Å. At a charge of −1, it has 1 Al at 1.62 Å, and one Al atom has moved 0.9 Å towards it.", "The remaining notes are on the crystal's structure and ground state.", "The crystal lies 8 meV per atom above another structure of this formula, one from Alexandria in space group I-42d."]}, "run_times": {"this_property": ["Our DFT code, r²SCAN single point, 2 runs (4 atoms): 3 s (294 k-points) and 6 s (72 k-points) on 4 vCPUs.", "Our DFT code, r²SCAN single point with band energies, 3 runs (4 atoms): from 4 s (245 k-points, bands at 4 k-points) to 13 s (72 k-points, bands at 66 k-points) on 4 vCPUs (Intel Xeon), summing to 27 s.", "Our DFT code, HSE06 single point with band energies (4 atoms, 108 k-points, bands at 2 k-points): 17 s on 16 vCPUs (AMD EPYC).", "Our DFT code, r²SCAN DFPT Γ-point phonons, permittivity and Born charges with their ground state (4 atoms, 245 k-points, further k-points of its own for the field's response): 78 s on 4 vCPUs (Intel Xeon Platinum 8488C).", "pydefect, finite-size charge corrections, 13 runs: 2 to 4 s each on 4 vCPUs, summing to 29 s.", "Its runs, timed or not, include those on the perfect crystal, and the semilocal search for the defect's structures."]}}